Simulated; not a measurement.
{"formula": "C2H8Co3O10S2", "space_group": "P2_1/c", "property": "magnetic ordering temperature, exchange couplings and magnons", "method": {"name": "r²SCAN+rVV10 fit to collinear orders' energies, with a classical Monte Carlo", "program": "The DFT code and UppASD 6.0.2", "known_error": "On insulators in our tests, it came within a quarter of the measured ordering temperature for 8 of 17, and was mostly too high."}, "notes": ["These values belong to the calculated collinear order, which may well not be the real one, and another order would have others.", "The couplings are from the energies of collinear orders, with the relaxed crystal held. 24 runs were made, in cells of up to 100 atoms. The k-meshes have 12 to 24 points.", "The Curie–Weiss temperature is much rougher than an ordering temperature, and can have the wrong sign where couplings compete.", "A coupling's neighbours are the number of such pairs that an atom of its first site has, on average.", "With the same couplings, quantum spins S would have mean-field and Curie–Weiss temperatures (S + 1)/S times as large as these classical ones.", "An element's sites are numbered as they come in the structure.", "The remaining notes are on the crystal's structure and ground state.", "Without a U, the gap in r²SCAN+rVV10 of a compound with moments on an open d shell can be several times too narrow.", "r²SCAN+rVV10 can choose the wrong magnetic order, or give one to a crystal that really has none."], "caution": "Some of these results are doubtful; see the notes after them.", "values": {"neel_temperature_K": null, "mean_field_temperature_K": 138, "curie_weiss_temperature_K": -102, "model_keeps_the_order": true, "magnon_bandwidth_meV": 33, "fastest_magnon_speed_km_per_s": 4.6, "mean_spins_with_what_they_induce_μB": {"Co1": 3.0, "Co2": 3.0}, "chief_couplings": [{"pair": "Co1–Co2", "distance_Å": 2.94, "neighbours": 2, "spins": "parallel", "J_meV": 7.2}, {"pair": "Co1–Co2", "distance_Å": 3.13, "neighbours": 2, "spins": "parallel", "J_meV": -0.6}, {"pair": "Co1–Co2", "distance_Å": 3.63, "neighbours": 2, "spins": "opposed", "J_meV": -14.4}, {"pair": "Co1–Co2", "distance_Å": 6.2, "neighbours": 2, "spins": "opposed", "J_meV": -0.14}, {"pair": "Co1–Co2", "distance_Å": 6.45, "neighbours": 2, "spins": "opposed", "J_meV": -0.07}, {"pair": "Co2–Co2", "distance_Å": 3.22, "neighbours": 1, "spins": "parallel", "J_meV": -5.8}, {"pair": "Co2–Co2", "distance_Å": 3.64, "neighbours": 2, "spins": "opposed", "J_meV": -8.7}, {"pair": "Co2–Co2", "distance_Å": 5.15, "neighbours": 2, "spins": "parallel", "J_meV": -0.26}, {"pair": "Co2–Co2", "distance_Å": 5.5, "neighbours": 2, "spins": "opposed", "J_meV": 0.09}, {"pair": "Co2–Co2", "distance_Å": 5.87, "neighbours": 1, "spins": "parallel", "J_meV": -0.32}, {"pair": "Co1–Co1", "distance_Å": 5.61, "neighbours": 4, "spins": "opposed", "J_meV": 0.15}]}, "structure": {"cell": {"a": 8.928, "b": 5.148, "c": 9.96, "beta": 92.66}, "sites": [["Co", "2a", 0, 0, 0], ["Co", "4e", 0.0823, 0.0228, 0.3599], ["H", "4e", 0.1573, 0.7323, 0.6709], ["H", "4e", 0.1955, 0.1532, 0.5948], ["H", "4e", 0.4178, 0.5217, 0.6328], ["H", "4e", 0.4922, 0.2712, 0.0664], ["C", "4e", 0.4976, 0.5597, 0.4305], ["O", "4e", 0.0582, 0.6585, 0.6823], ["O", "4e", 0.0963, 0.16, 0.552], ["O", "4e", 0.211, 0.6478, 0.4205], ["O", "4e", 0.2945, 0.2192, 0.3457], ["O", "4e", 0.3361, 0.6009, 0.2082], ["S", "4e", 0.3227, -0.0009, 0.8442]], "relaxed_in": "r²SCAN+rVV10", "starting_structure": "a measured one from the Crystallography Open Database"}, "ground_state": {"method": "r²SCAN+rVV10", "program": "dft", "energy_above_hull_meV_per_atom": 152, "magnetic_order": "antiferromagnetic"}, "notes_on_the_results": {"notes": ["They are fitted to E = −Σ J e·e over pairs of unit vectors, so a positive J favours parallel spins. There are 15 couplings, out to 7.8 Å, which take in those of longer bonds. Of the couplings, 4 are too small to tell from none, and taken as none. The fit has no separate term for 2 bonds within that reach, the shortest at 6.27 Å, so their couplings are either missing or taken in by others. The fit misses the energies by 0.05 meV per spin, where those energies span 31 meV per spin.", "All of one atom's couplings add up to: Co1 +41.9, Co2 +31.8 meV. In such a sum each counts as positive where it favours this order. In the model, parallel spins lie 31 meV per spin above this order, with the structure held.", "This order isn't quite stable in the model, but cooling it in UppASD finds nothing that is lower by a thousandth of its energy.", "In a classical Monte Carlo (UppASD) it orders at 17 K, against 138 K in mean field. In two directions or three the order has next to no stiffness against a slow twist, since its couplings are weak there, or cancel. The Monte Carlo's figure then rests on what little holds the order together, and on the shape of the sample that was simulated, so it isn't given as a value. Whether and where the real crystal orders would also depend on quantum fluctuations and on the anisotropy, which is left out.", "The magnons are from linear spin-wave theory without anisotropy. The long waves' speed in the slowest direction couldn't be settled."]}, "run_times": {"this_property": ["r²SCAN+rVV10 single point, 24 runs (spin-polarised): from 17 s (50 atoms, 24 k-points) to 81 s (100 atoms, 18 k-points) on 16 vCPUs (AMD EPYC), summing to 16 min.", "UppASD, classical Heisenberg Monte Carlo temperature scan with the model's ground state and spin waves (6 spins and 40 couplings per cell, supercells of some thousands of spins): 64 s on 16 vCPUs (AMD EPYC).", "Together these used 4.5 vCPU-hours."]}}